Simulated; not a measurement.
{"formula": "FeC6H2O4N2·2H2O", "space_group": "P-1", "property": "electronic permittivity and Born charges", "method": {"name": "HSE06 perturbation theory, with the ions held, on the structure from r²SCAN+rVV10, in its magnetic order", "program": "dft", "known_error": "In our tests of HSE06 on 15 magnetic insulators, beside four in which it gave no value or didn't finish, the electronic permittivity was typically 6% from the measured one, and no crystal's mean error was much over 10%, except in two compounds of Eu, whose values were 20 and 51% too high, but no tested crystal was molecular or hydrogen-bonded or was made of layers or chains."}, "notes": ["The indices and the reflectance, at normal incidence, hold well below the gap and above the vibrations, and the polarisability is by Clausius and Mossotti's relation. A single permittivity is a mean over directions, and the single index and the reflectance follow from the mean electronic permittivity. The principal indices are listed lowest first, and the birefringence is their spread.", "Tensors have x along a and y in the plane of a and b, and a Born tensor is that of the atom at its site's listed position, with a row for each direction of the field. An element's sites are numbered in the structure's order.", "The structure's stability wasn't tested in HSE06.", "The remaining notes are on the crystal's structure and ground state.", "Without a U, the gap in r²SCAN+rVV10 of a compound with moments on an open d shell can be several times too narrow.", "r²SCAN+rVV10 can choose the wrong magnetic order, or give one to a crystal that really has none."], "caution": "Some of these results are doubtful; see the notes after them.", "structure": {"cell": {"a": 4.98, "b": 6.353, "c": 6.96, "alpha": 99.25, "beta": 103.41, "gamma": 111.9}, "sites": [["Fe", "1a", 0, 0, 0], ["C", "2i", 0.0964, 0.875, 0.3841], ["C", "2i", 0.1072, 0.8574, 0.5809], ["C", "2i", 0.2172, 0.7448, 0.2549], ["O", "2i", 0.1936, 0.7762, 0.0751], ["O", "2i", 0.3356, 0.6231, 0.328], ["O", "2i", 0.4326, 0.2899, 0.125], ["N", "2i", 0.0126, 0.9833, 0.6994], ["H", "2i", 0.2004, 0.7451, 0.6443], ["H", "2i", 0.4207, 0.6856, 0.9508], ["H", "2i", 0.4298, 0.4375, 0.1955]], "relaxed_in": "r²SCAN+rVV10", "starting_structure": "a measured one from the Crystallography Open Database"}, "values": {"electronic_permittivity": 3.89, "refractive_index": 1.97, "principal_refractive_indices": [1.477, 1.827, 2.477], "birefringence": 1.0, "reflectance_below_the_gap": 0.107, "electronic_polarisability_Å3_per_formula_unit": 22.4, "electronic_permittivity_tensor": [[3.13, -0.31, -0.94], [-0.31, 2.89, -0.93], [-0.94, -0.93, 5.63]], "born_charges_e": [{"site": "Fe", "mean": 1.22, "tensor": [[1.75, -0.21, 0.79], [-0.47, 2.27, 0.57], [1.55, -0.1, -0.35]]}, {"site": "C1", "mean": 0.0, "tensor": [[-0.08, 0.41, -0.24], [0.21, -0.15, 0.23], [0.06, -0.06, 0.24]]}, {"site": "C2", "mean": -0.17, "tensor": [[-0.2, -0.01, 0.62], [-0.01, 0.28, -0.2], [0.5, -0.17, -0.59]]}, {"site": "C3", "mean": 1.84, "tensor": [[1.7, -0.89, -0.23], [-0.94, 1.54, -0.78], [-0.28, -0.6, 2.27]]}, {"site": "O1", "mean": -1.55, "tensor": [[-1.32, 0.42, 0.21], [0.32, -1.19, 0.69], [0.26, 0.55, -2.14]]}, {"site": "O2", "mean": -1.43, "tensor": [[-1.58, 0.8, 0.08], [0.99, -1.59, 0.1], [-0.07, 0.24, -1.1]]}, {"site": "O3", "mean": -1.21, "tensor": [[-1.49, 0.17, 0.15], [0.25, -1.22, -0.32], [-0.05, -0.16, -0.92]]}, {"site": "N", "mean": 0.27, "tensor": [[-0.01, -0.11, -0.27], [0.11, -0.15, -0.38], [-0.64, 0.01, 0.95]]}, {"site": "H1", "mean": 0.22, "tensor": [[0.25, -0.06, 0.08], [-0.04, 0.19, -0.04], [0.08, -0.06, 0.23]]}, {"site": "H2", "mean": 0.64, "tensor": [[1.02, -0.03, -0.4], [-0.04, 0.27, -0.01], [-0.43, -0.02, 0.63]]}, {"site": "H3", "mean": 0.78, "tensor": [[0.84, -0.6, -0.39], [-0.62, 0.88, 0.44], [-0.2, 0.31, 0.6]]}]}, "ground_state": {"method": "r²SCAN+rVV10", "program": "dft", "energy_above_hull_meV_per_atom": 147, "magnetic_order": "antiferromagnetic"}, "notes_on_the_results": {"notes": ["Where the gap without exact exchange is narrow or closed, as it is here, HSE06's electronic permittivity can be far off.", "The remaining notes are on the crystal's structure and ground state.", "Its volume ends 8% smaller than in the measured structure from which it began. The calculation leaves out thermal and zero-point expansion."]}, "run_times": {"this_property": ["HSE06 single point (42 atoms, 36 k-points, spin-polarised): 60 s on 16 vCPUs (AMD EPYC).", "HSE06 DFPT permittivity and Born charges with their ground state (42 atoms, 36 k-points, further k-points of its own for the field's response, spin-polarised): 30 min on 32 vCPUs (Intel Xeon).", "Together these used 16 vCPU-hours."]}}